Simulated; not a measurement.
{"formula": "ZrRhSi", "space_group": "Pnma", "property": "surface energy and work function", "of": {"face": "(1 0 0)", "termination": "Zr, with Rh at 0.85 Å beneath it as cut"}, "method": {"name": "r²SCAN on a slab", "program": "dft", "known_error": "In our r²SCAN tests, work functions were 0.2 eV too low on average and up to 0.7 (37 faces of 16 crystals), and five elements' mean surface energies within 21% of measurement; compounds' are untested."}, "notes": ["The surface stress is rough: in our test on one face of a metal, it went from 0.8 to 1.9 N/m with the mesh and the thickness.", "The cut breaks 20.6 Zr–Rh (2.90 to 3.08 Å), 13.7 Zr–Si (2.81 Å), 13.7 Zr–Zr (3.41 to 3.42 Å), 6.9 Rh–Rh (2.93 Å) and 6.9 Rh–Si (2.46 Å) bonds per nm², for the two new faces together.", "The slab is bare and stoichiometric. A learned potential (PET-OMat) chose its cut and starting positions, from which r²SCAN relaxed it. A reconstruction may have been missed, and no other thickness was tried."], "structure": {"cell": {"a": 6.576, "b": 3.929, "c": 7.43}, "sites": [["Zr", "4c", 0.0176, 0.25, 0.1867], ["Rh", "4c", 0.1471, 0.25, 0.5669], ["Si", "4c", 0.2762, 0.25, 0.8859]], "relaxed_in": "r²SCAN", "starting_structure": "a calculated one from the Open Quantum Materials Database", "slab": {"atoms": 24, "thickness_A": 13.2, "surface_cell": {"a": 3.93, "b": 7.43, "gamma": 90.0}}}, "values": {"surface_energy_J_per_m2": 2.53, "work_function_eV": 2.67, "tensile_surface_stress_averaged_over_directions_N_per_m": -0.9, "outer_atoms_move_out_from_slab_middle_A": {"Zr": -0.21}}, "ground_state": {"method": "r²SCAN", "program": "dft", "energy_above_hull_meV_per_atom": 0, "magnetic_order": "none"}, "run_times": {"this_property": ["The learned potential PET-OMat, first guess at the structure, which DFT may not use (12 atoms): 7 s on 4 vCPUs (Intel Xeon).", "The learned potential PET-OMat, screening and relaxations of candidate slabs, 3 runs (at most 112 atoms): from 40 s (1 face) to 3.1 min (13 faces) on 16 vCPUs (AMD EPYC), summing to 5.0 min.", "r²SCAN relaxation in a fixed cell, 4 runs (cell with vacuum): from 25 s (24 atoms, 50 k-points, 6 steps) to 69 s (24 atoms, 60 k-points, 6 steps) on 16 vCPUs (AMD EPYC), summing to 3.2 min.", "r²SCAN single point, 7 runs: from 15 s (12 atoms, 1,134 k-points) to 63 s (24 atoms, 126 k-points, cell with vacuum) on 16 vCPUs (AMD EPYC), summing to 4.1 min.", "Together these used 3.3 vCPU-hours.", "These runs were for 4 cuts of its faces together."]}}